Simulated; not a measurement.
{"formula": "MgMoO4", "space_group": "C2/m", "property": "point defect", "of": {"defect": "Nb on Mo's site", "site": ["Mo", "4i", 0.2697, 0, 0.905]}, "method": {"name": "r²SCAN supercell at one k-point, searched from several starting structures in PBEsol, relaxed in VASP, given its energies by single points in our DFT code, corrected for its size, and set against HSE06's band edges", "program": "VASP 6.6.1 for the supercells' structures, with our DFT code for their energies, our DFT code for the band edges and the permittivity, and pydefect 0.10.1 for the correction", "known_error": "Twenty-four acceptors' levels were 0.26 eV from measured ones on average, and mostly too deep, and localised holes were up to 0.8 eV too deep; formation energies were 0.5 eV off for Schottky and Frenkel pairs, nearly all in halides, and a like calculation of neutral oxygen vacancies was 0.8 eV off. All those tests but the oxygen vacancies' had VASP's energies for the supercells, and not our DFT code's. The cells weren't relaxed again in our DFT code, which would usually change the energies only slightly. A capture's relaxation and emission peak are more sensitive to that."}, "notes": ["Where Nb has a partly filled d or f shell, its levels are less sure, since r²SCAN misplaces such a shell.", "Its structure at a charge of +1 isn't described here, and may differ by bonds that are broken or made. Only the nearest neighbours are listed, so longer bonds may be left out. In such a compound of Mo, HSE06's gap may be too wide as well as too narrow, and the levels' depths err with it. The edges' error also passes into the formation energies of charged states, and of those with a shallow or localised carrier.", "The remaining notes are on the crystal's structure and ground state.", "In a wide-gap oxide of Ti, V, Nb, Ta, Mo or W, the gap in r²SCAN is typically 0 to 15% below the measured edge of absorption, by our tests."], "caution": "Some of these results are doubtful; see the notes after them.", "structure": {"cell": {"a": 10.289, "b": 9.276, "c": 7.042, "beta": 107.12}, "sites": [["Mg", "4g", 0, 0.1793, 0], ["Mg", "4i", 0.201, 0, 0.3579], ["Mo", "4h", 0, 0.2496, 0.5], ["Mo", "4i", 0.2697, 0, 0.905], ["O", "4i", 0.1407, 0, 0.0392], ["O", "4i", 0.1995, 0, 0.6453], ["O", "8j", 0.0417, 0.1527, 0.3037], ["O", "8j", 0.1343, 0.3441, 0.0282], ["O", "8j", 0.1419, 0.3555, 0.6084]], "relaxed_in": "r²SCAN", "starting_structure": "a measured one from the Crystallography Open Database"}, "values": {"host_band_gap_eV": 5.2, "stable_charges": null, "transition_levels": [{"charges": "+2/+1", "above_valence_band_eV": null, "below_conduction_band_eV": null}, {"charges": "+1/0", "above_valence_band_eV": null, "below_conduction_band_eV": null}, {"charges": "0/-1", "above_valence_band_eV": 2.0, "below_conduction_band_eV": 3.2, "kind": "hole localised at the defect"}], "formation_energy_with_fermi_level_at_valence_band_top_eV": {"+2": 0.02, "+1": null, "0": 2.12, "-1": 4.12}, "formation_energy_with_fermi_level_in_mid_gap_eV": 1.52, "growth_for_these_energies": {"favours_the_defect": "most", "chemical_potentials_from_elements_at_0_K_eV": {"Nb": -7.7, "Mo": -5.62}, "in_equilibrium_with": ["O₂ gas at 1000 K and 1 bar", "solid Mg₄Nb₂O₉ from the Materials Project", "solid MgNb₂O₆ from the Materials Project"]}, "unpaired_electrons": {"+2": 1, "+1": 0, "0": 1, "-1": 0}, "capture_of_a_carrier": {"charge_before": 0, "captures": "electron", "zero_phonon_line_eV": 3.2, "relaxation_energy_eV": 0.88, "mean_phonon_energy_meV": 67, "huang_rhys_factor": 13.1, "classical_barrier_to_nonradiative_capture_eV": 1.54, "emission_peak_if_radiative_eV": 2.32, "emission_width_at_300_K_eV": 0.62}}, "ground_state": {"method": "r²SCAN", "program": "our DFT code", "energy_above_hull_meV_per_atom": 0, "magnetic_order": "none"}, "notes_on_the_results": {"notes": ["Charges from +3 to −1 were calculated, in a supercell of 96 atoms whose images lie 10.6 Å apart. There, at one mean-value k-point, away from Γ, VASP relaxed 16 defect structures with PBEsol, and then, with r²SCAN, the best at each charge that the defect held. A relaxation stops, often at its first step in the second functional, once it is predicted to gain under 4 meV more in the first or 8 meV in the second, and that gain is counted. One that runs out of steps may have up to 50 meV left. The size correction (after Kumagai and Oba) uses a static permittivity of 6.8 to 7.3 by axis. Of two sites it is on the one that is lowest at a charge of −1, by 0.05 eV in PBEsol. Its other charges were started only there, and on another site its levels may differ.", "Aligned by the mean electrostatic potential, HSE06's valence-band top lies 0.72 eV below r²SCAN's, and its conduction-band bottom 0.38 eV above r²SCAN's, whose gap is 4.10 eV with the supercell's settings. Unless it is said below, a deep level stays put while those edges move, so its depth changes by that edge's shift.", "The formation energies and levels are from single points in our DFT code with r²SCAN, at the same k-point, on the structures that VASP relaxed: the perfect cell's and the defect's at charges of +3, +2, +1, 0 and −1, and also as the trapped hole distorts it. The elements' energies are our DFT code's too, as the chemical potentials are. The structures, the spins, the orbitals that decide which states count and the relaxation that follows a capture are VASP's. So are r²SCAN's own gap and band edges above, and the energy by which the perfect crystal traps a carrier, which therefore compares only roughly with the energies here.", "The charges' crossing (+2/−1) lies 1.37 eV above the valence-band top. At the level (0/−1) the hole is localised on and around one O (one with 1 Mg and 1 Nb neighbours). Its energy is taken from the orbital that it empties, in the distorted cell with that orbital filled, since r²SCAN would spread it out, and moves with the valence-band top from r²SCAN to HSE06.", "At a charge of −1, it has 4 O at 1.82 to 1.95 Å, where Mo had 4 O at 1.74 to 1.84 Å. At a charge of +2, with one unpaired electron and 89% of the atoms' spin on two O, it has 4 O at 1.79 to 2.16 Å, where Mo had 4 O at 1.74 to 1.84 Å (of which 1 O is now 2.20 Å away), and lies 1.3 Å off the site, and one O atom has moved 2.0 Å off its site. At a charge of 0 the defect has the localised hole. 51% of its orbital is on one O, with 36% in all on two more O nearby. The first O's bond to Nb, of 1.82 Å, lengthens by 0.06 Å, and its bond to Mg, of 1.94 Å, lengthens by 0.06 Å.", "At a charge of 0 the defect can capture an electron from the conduction-band bottom, which frees 3.20 eV. The atoms then move, by 2.4 amu^½ Å in mass-weighted distance, and give 0.88 eV to phonons, so the emission peaks at 2.32 eV. Of that relaxation, 0.33 eV is the correction for the cell's size, mostly for the ions' polarisation beyond it. The motion and its forces are only those within the cell. By the forces that set off that motion, the phonons' mean energy is 67 meV, and so the Huang–Rhys factor is 13. That makes the band 0.57 eV wide at half its height in the cold, and 0.62 eV at 300 K. The two states' parabolas cross 1.5 eV up, which is the classical barrier to capture without light. Any error in HSE06's gap passes into these energies. Stiff modes rule the phonons' mean energy, so the Huang–Rhys factor is a lower bound. The electron is taken from its band's edge, though by this method it first traps itself in this crystal, by 0.89 eV, which would lower the zero-phonon line by as much. In our tests in GaN, this method's emission peaks were 0.15 to 0.9 eV too low.", "The closed shell at a charge of +1 came out unstable beside a stable open one, from whose structure it wasn't started. So a lower form or spin of it may have been missed, and its energy and levels aren't settled. By this method a hole also traps itself in the perfect crystal, by 0.75 eV, so no more than the rest of its depth binds it to the defect.", "These numbers aren't settled, and are only for information. The charges that came out stable are +2, 0 and −1. With the Fermi level at the valence-band top, the formation energy came out at 1.43 eV at a charge of +1. Counted from the valence-band top, the runs put the level (+2/0) at 1.05 eV.", "O₂ is taken as no richer than at 1000 K and 1 bar, and all else is at 0 K. With the Fermi level less than 1.07 eV below the conduction-band bottom its energy is below zero, so it would form until it had pushed the Fermi level back."]}, "run_times": {"this_property": ["Our DFT code, r²SCAN single point, 8 runs: from 21 s (24 atoms, 36 k-points) to 4.1 min (96 atoms, 1 k-point, spin-polarised) on 4 vCPUs (Intel Xeon), summing to 17 min.", "Our DFT code, HSE06 single point with band energies (24 atoms, 18 k-points, bands at 5 k-points): 87 s on 16 vCPUs (AMD EPYC).", "Our DFT code, r²SCAN single point with band energies (24 atoms, 75 k-points, bands at 4 k-points): 7 s on 16 vCPUs (AMD EPYC).", "Our DFT code, r²SCAN single point with band energies (24 atoms, 75 k-points, bands at 14 k-points): 75 s on 4 vCPUs (Intel Xeon).", "Our DFT code, r²SCAN DFPT Γ-point phonons, permittivity and Born charges with their ground state (24 atoms, 36 k-points, further k-points of its own for the field's response): 3.5 min on 4 vCPUs (Intel Xeon Platinum 8375C).", "pydefect, finite-size charge corrections, 27 runs: 2 to 6 s each on 4 vCPUs, summing to 84 s.", "Its runs, timed or not, include those on the perfect crystal, and any on an element, but not those behind its hull of competing phases."]}}